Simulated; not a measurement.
{"formula": "Ca3Fe2Hf2SiO12", "space_group": "I4_1/acd", "property": "orbital make-up of the electronic states", "method": {"name": "r²SCAN+U (U = 2.5 eV on Fe), with Löwdin's projections of the states", "program": "our DFT code", "known_error": "In our tests on eleven compounds of Cr to Ni, VASP's U, which acts on other orbitals than our DFT code's, gave the d states 1 to 9 points more of the valence edge, in one made the lowest empty state another band's, and moved the d states' centre up by up to 0.4 eV and the anion's p down by up to 0.6 in the five where those were compared, while another choice of orbitals often changes a share by 10 to 60% of itself."}, "notes": ["Our DFT code projects the states on free atoms' orbitals, made orthogonal by Löwdin's method, and our own script averages over energy, so counts and shares are approximate.", "A shell's centre is the mean energy of the middle 80% of its filled states, over all its element's atoms, and its marks are the means around their 10% and 90% points. Its count includes its share of the bonds, so a formally empty shell has one too.", "What a shell has below the lowest energy that is counted, as in the 2s bands of N, O and F, is left out, so its count can be short.", "Energies are from the valence-band top, and states are counted down to −12 eV. A shell may have gaps between its marks, so its centre is a mean and needn't be a level. Weight in a distant band can pull a mark far out, and the centre too.", "The U lowers the filled states of the shell that it acts on and raises the empty ones, so these figures depend on its size.", "The shares of the highest filled and the lowest empty state are means over any states that are degenerate with them. Those within 0.3 eV can differ, since a flatter band nearby can outweigh that state.", "The rest of the states lies in shells that aren't named, such as most elements' outer s, or in no orbital, as between the atoms. Most metals' empty p shells aren't projected on, so their neighbours' counts and shares take in part of that weight.", "The empty d shell of Ca is projected on for the shares, and not for the counts.", "The d shell of Ca is wide enough to take in part of the neighbours' states, so its weight in the filled states can be too high.", "These states are calculated without spin–orbit coupling, which would split Hf 5d.", "The remaining notes are on the crystal's structure and ground state.", "In our tests on oxides, the gap in r²SCAN with a U missed measured ones by 0.5 eV on average, and was about as often too wide as too narrow.", "r²SCAN+U can choose the wrong magnetic order, or give one to a crystal that really has none."], "values": {"filled_shells": {"Fe 3d": {"electrons_per_atom": 5.7, "centre_eV": -4.94, "lower_mark_eV": -6.0, "upper_mark_eV": -1.1}, "Hf 5d": {"electrons_per_atom": 1.7, "centre_eV": -3.28, "lower_mark_eV": -5.3, "upper_mark_eV": -1.5}, "Si 3p": {"electrons_per_atom": 0.9, "centre_eV": -4.6, "lower_mark_eV": -5.3, "upper_mark_eV": -2.7}, "O 2p": {"electrons_per_atom": 5.2, "centre_eV": -2.33, "lower_mark_eV": -4.8, "upper_mark_eV": -0.7}}, "shares_within_0.3_eV_of_the_valence_band_top_percent": {"O 2p": 79, "Fe 3d": 15, "Hf 5d": 1, "Ca 3d": 1, "the rest": 3}, "shares_within_0.3_eV_of_the_conduction_band_bottom_percent": {"Fe 3d": 81, "O 2p": 11, "Hf 5d": 3, "Ca 3d": 2, "the rest": 2}, "shares_of_the_highest_filled_state_percent": {"O 2p": 80, "Fe 3d": 15, "Hf 5d": 1, "Ca 3d": 1, "the rest": 3}, "shares_of_the_lowest_empty_state_percent": {"Fe 3d": 84, "O 2p": 10, "Ca 3d": 3, "Hf 5d": 2, "the rest": 2}}, "structure": {"origin_choice": 2, "cell": {"a": 12.67, "c": 12.439}, "sites": [["Ca", "8b", 0, 0.25, 0.125], ["Ca", "16e", 0.1244, 0, 0.25], ["Fe", "16e", 0.3742, 0, 0.25], ["Hf", "16c", 0, 0, 0], ["Si", "8a", 0, 0.25, 0.375], ["O", "32g", 0.0279, 0.0584, 0.6523], ["O", "32g", 0.0423, 0.1563, 0.9553], ["O", "32g", 0.1514, 0.0256, 0.4479]], "relaxed_in": "r²SCAN+U (U = 2.5 eV on Fe)", "starting_structure": "a calculated one from the Materials Project"}, "ground_state": {"method": "r²SCAN+U", "program": "our DFT code", "energy_above_hull_meV_per_atom": 0, "magnetic_order": "antiferromagnetic"}, "run_times": {"this_property": ["Our DFT code, r²SCAN+U single point with density of states, 2 runs (80 atoms, 3×3×3 k-mesh, 7×7×7 k-mesh for the density of states, spin-polarised): 41 to 42 min each on 16 vCPUs (Intel Xeon).", "Of these, the runs added for the analysis of the shells (methods run: r²SCAN+U) used 11 vCPU-hours.", "Of these, the runs added for the analysis of the band edges (methods run: r²SCAN+U) used 11 vCPU-hours.", "A calculation may also rest on runs that weren't added for it."]}}